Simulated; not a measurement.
{"formula": "Ba3W2O9", "space_group": "R-3c", "property": "pair of antisites", "of": {"defect": "Ba and W on each other's sites", "ends_as": "another defect, in which an exchanged atom lies far from the site that it was given", "charge": 0}, "method": {"name": "r²SCAN supercell, relaxed in a fixed cell", "program": "dft", "known_error": "It wasn't checked against measurement; in seven tests a larger cell changed it by up to 0.34 eV, and may change it by more where the two atoms aren't neighbours or leave their sites."}, "notes": ["Two nearby atoms of unlike elements, from among Ba and W, were exchanged in a supercell of 84 atoms that repeats every 10.2 Å, and all atoms were relaxed in the fixed cell.", "Only the neutral defect was calculated, though in a crystal with a gap a charged one may cost less.", "The values leave out spin–orbit coupling.", "The remaining notes are on the crystal's structure and ground state.", "In a wide-gap oxide of Ti, V, Nb, Ta, Mo or W, the gap in r²SCAN is typically 0 to 15% below the measured edge of absorption, by our tests."], "caution": "Some of these results are doubtful; see the notes after them.", "structure": {"cell": {"a": 10.159, "c": 13.996}, "sites": [["Ba", "18e", 0.3291, 0, 0.25], ["W", "12c", 0, 0, 0.145], ["O", "18e", 0.8549, 0, 0.25], ["O", "36f", -0.0014, 0.1604, 0.0896]], "relaxed_in": "r²SCAN", "starting_structure": "a measured one from the Crystallography Open Database"}, "values": {"energy_to_exchange_two_nearby_atoms_eV": 7.25}, "ground_state": {"method": "r²SCAN", "program": "dft", "energy_above_hull_meV_per_atom": 0, "magnetic_order": "none"}, "notes_on_the_results": {"notes": ["The cheapest pair is Ba–W (3.52 Å), whose exchange takes 7.25 eV.", "The exchanged W ends 1.0 Å from the site that it was given, so the energy is that of what the swap turns into, and not of a plain pair of antisites. The distances that shorten by 0.4 Å or more, to under 3.6 Å, are 2 O–W from 2.95 to 1.77 Å, 1 O–W from 2.90 to 1.87 Å, 1 Ba–O from 3.00 to 2.45 Å, 2 O–W from 3.02 to 2.09 Å, 1 Ba–W from 4.06 to 3.53 Å, 1 O–W from 2.82 to 2.23 Å and 16 more, which may include new bonds. Besides, 1 W and 5 O move by 0.6 to 2.0 Å.", "The crystal's gap in r²SCAN is 3.93 eV, and the swap leaves 10.0 electrons in it, about 0.7 eV above the valence band (from 0.3 to 1.0 eV in this cell), and 4.0 empty states in it, about 3.5 eV above the valence band. Further empty levels lie down to about 0.2 eV under the conduction band, and further filled levels lie up to about 0.3 eV above the valence band.", "A learned potential (PET-OMat) gave DFT its first guess. It also pushed the atoms around this pair to look for other minima, and the lowest that it reached in that way led DFT to the form that counts. A further pair was relaxed only with that potential, which can't rule out Ba–W (3.65 Å)."]}, "run_times": {"this_property": ["The learned potential PET-OMat, relaxations of a supercell with an antisite pair (84 atoms, 2 defect positions): 3.1 min on 16 vCPUs (AMD EPYC).", "r²SCAN relaxation in a fixed cell, 2 runs (84 atoms, 9 k-points): 7.5 min (6 steps) and 15 min (10 steps) on 16 vCPUs (Intel Xeon).", "r²SCAN single point, 3 runs (84 atoms): from 84 s (18 k-points) to 4.1 min (9 k-points, spin-polarised) on 16 vCPUs, summing to 8.9 min.", "r²SCAN single point, 2 runs (28 atoms): 16 s (27 k-points) and 27 s (54 k-points) on 4 vCPUs (Intel Xeon).", "Together these used 9.3 vCPU-hours.", "Its runs, timed or not, include those on the perfect crystal."]}}